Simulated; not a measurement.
{"formula": "TiV4Mo", "space_group": "P2_1/m", "property": "Bader charges", "method": {"name": "r²SCAN, with Bader's analysis of the density", "program": "our DFT code", "known_error": "In our tests on over 100 crystals, our DFT code's and VASP's mean charges of an element differed by 0.01 e in the median, and by about 0.3 e at most, in perchlorates, where our DFT code's match a calculation with all the electrons."}, "notes": ["Sites are numbered by element in the order of the structure's list, and are given only where an element's atoms differ by 0.05 e or more.", "A Bader charge is not an oxidation state: in a salt it's usually smaller, and in an alloy it also counts how the atoms share the space.", "Our own script averages the atoms' charges, and gives any maximum of the density on a bond between two like atoms of a non-metal or metalloid to those atoms.", "Electrons between the atoms, as in an electride, count as an atom's unless the density has a maximum there.", "The remaining notes are on the crystal's structure and ground state.", "r²SCAN can give a metal moments that are too large, or that the real one lacks, and can choose the wrong order.", "r²SCAN's large moments on V made several metals' volumes over 5% too large in our tests."], "structure": {"cell": {"a": 5.407, "b": 4.328, "c": 7.957, "beta": 109.5}, "sites": [["Ti", "2e", 0.1267, 0.25, 0.2546], ["V", "2e", 0.1165, 0.25, 0.918], ["V", "2e", 0.1345, 0.25, 0.5915], ["V", "2e", 0.6289, 0.25, 0.5743], ["V", "2e", 0.6186, 0.25, 0.917], ["Mo", "2e", 0.6237, 0.25, 0.2472]], "relaxed_in": "r²SCAN", "starting_structure": "a calculated one from the Alexandria database"}, "values": {"mean_charges_e": {"Ti": 0.91, "V": 0.1, "Mo": -1.32}, "charges_of_unlike_sites_e": {"V1": -0.05, "V2": 0.15, "V3": 0.04, "V4": 0.27}, "mean_basin_volumes_Å3": {"Ti": 11.2, "V": 13.8, "Mo": 21.1}}, "ground_state": {"method": "r²SCAN", "program": "our DFT code", "energy_above_hull_meV_per_atom": 14, "magnetic_order": "antiferromagnetic"}, "run_times": {"this_property": ["Our DFT code, r²SCAN single point with Bader charges (12 atoms, 490 k-points, spin-polarised): 1.9 min on 16 vCPUs (AMD EPYC)."]}}